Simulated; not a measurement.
{"material": "amorphous In₁₉Ge₁₀S₇₁", "family": "infrared chalcogenide glasses", "design": {"base": "S", "second": "Ge", "second_percent": 10, "third": "In", "third_percent": 19, "fourth": null, "fourth_percent": 0}, "nominal_atomic_percent": {"Ge": 10.0, "In": 19.0, "S": 71.0}, "method": "One cell of this glass, which learned potentials quenched from the melt and DFT then relaxed. One cell's values scatter about the glass's. The melts were cooled under a load, which was chosen to bring six trial glasses near their measured densities. So fast a quench leaves more disorder than a real glass has, and the composition may really crystallise or unmix. VASP then calculated the cells in r²SCAN+rVV10 at one k-point, without spin. A cell counts as relaxed if no force is over 0.15 eV/Å. A learned potential proposes how the ions follow a strain or a field, and directions in which it slides are pinned. That can leave one cell's modulus a fifth too high. The moduli are Voigt's averages, an upper bound. Neighbours are counted within 0.4 Å of the sum of their covalent radii but not across four-membered rings, and their means are over the atoms. The mean bond length averages each kind of bond's median. The formation energy is from the elements' crystals and molecules, whose runs had their own cutoff and k-meshes, with no correction. The electrons' responses are plain r²SCAN's. The spectrum is of independent electrons on a finer mesh, with the empty bands raised by HSE06's shift. Tauc's line is fitted where α is 100,000 to 400,000 per cm. The index is at 1550 nm, from that spectrum alone. The index leaves out the defects' absorption, below the Tauc gap or under 0.25 eV in r²SCAN. A nearly gapless cell's index can be a fifth from the others'.", "check_against_measurements": {"summary": "Against measurements on chalcogenide films and glasses, this method's mean error, and its root-mean-square error in a change, were: density 3% low and 4% (32 cases, and 1 with no value); Young's modulus 14% low and 20% (32 cases); index 7% high and 11% (18 cases); dielectric constant κ 4% high and 24% (8 cases, and 2 with no value); Tauc gap 22% low and 29% (27 cases). Over amorphous materials of all sorts, they were 1% high and 2% for 50 bond lengths, and 1% high and 13% for 53 coordination numbers. Between like materials the Tauc gap did no better than predicting no change. There were too few cases to judge dielectric constant κ. No formation energy or thermal conductivity was compared.", "properties": {"density": {"bar": "met", "least_change_taken_as_resolved": "10%"}, "Young's modulus": {"bar": "missed, with an error in a change of 20%, against a bar of 13% and 44% for predicting no change", "least_change_taken_as_resolved": "22%"}, "refractive index": {"bar": "missed, with an error in a change of 11%, against a bar of 3.5% and 22% for predicting no change", "least_change_taken_as_resolved": "13%"}, "mean bond length": {"bar": "missed, with an error in a change of 2.7% among films, against a bar of 2% and 22% for predicting no change", "least_change_taken_as_resolved": "4%"}, "mean coordination number": {"bar": "missed, with an error in a change of 13% (15% among films), against a bar of 10% and 69% for predicting no change", "least_change_taken_as_resolved": "17%"}}, "failed": {"Tauc gap, between like materials": "an error in a change of 29%, against a bar of 9% and 24% for predicting no change"}}, "atoms_in_the_cell": {"Ge": 10, "In": 20, "S": 73}, "density_g_per_cm3": 3.326, "youngs_modulus_gpa": 27.651, "mean_coordination": 2.971, "mean_bond_length_angstrom": 2.404, "formation_energy_ev_per_atom": -0.342, "bulk_modulus_gpa": 20.575, "shear_modulus_gpa": 10.835, "failures": [], "structure_from_the_learned_potential": {"cubic_cell_side_angstrom": 13.833, "positions_angstrom": {"Ge": [[6.363, 6.45, 4.313], [1.446, 10.706, 5.088], [2.467, 1.782, 3.02], [1.677, 3.098, 10.682], [13.656, 2.985, 3.2], [0.483, 9.431, 0.784], [12.62, 7.662, 7.9], [6.795, 6.196, 1.004], [2.236, 11.279, 12.152], [7.491, 3.352, 2.754]], "In": [[3.893, 9.096, 6.451], [6.804, 9.746, 12.946], [12.088, 12.487, 6.224], [5.137, 9.325, 2.942], [9.391, 0.287, 4.463], [4.603, 2.322, 10.498], [5.497, 0.457, 3.821], [3.507, 7.455, 13.644], [7.14, 0.767, 8.111], [8.432, 3.804, 9.525], [10.545, 10.732, 9.325], [8.215, 4.074, 6.136], [12.731, 4.989, 9.575], [5.526, 11.912, 10.066], [1.068, 11.14, 8.722], [8.257, 11.11, 6.584], [7.036, 7.971, 8.088], [6.111, 5.705, 11.407], [10.865, 1.568, 8.039], [3.911, 8.451, 10.007]], "S": [[4.88, 0.303, 9.027], [3.519, 10.643, 8.552], [13.256, 7.476, 12.148], [9.887, 10.573, 11.694], [9.635, 0.299, 2.007], [7.09, 12.3, 12.291], [2.848, 2.067, 12.215], [0.421, 6.237, 7.898], [13.366, 4.14, 5.098], [4.107, 12.902, 2.302], [7.845, 12.213, 8.745], [9.389, 9.181, 7.812], [6.868, 11.059, 3.487], [12.759, 9.199, 12.931], [10.621, 4.045, 11.238], [12.376, 13.524, 12.733], [11.667, 12.851, 8.638], [11.079, 6.82, 9.201], [10.313, 5.686, 12.366], [9.125, 12.43, 12.075], [12.634, 2.774, 0.066], [7.408, 7.578, 2.682], [1.687, 3.717, 2.204], [11.549, 6.77, 4.724], [7.202, 13.747, 5.621], [13.129, 2.631, 8.474], [6.559, 3.209, 7.703], [12.002, 6.086, 13.63], [3.73, 1.828, 4.812], [9.06, 1.351, 9.722], [11.571, 13.413, 2.067], [12.961, 9.594, 9.047], [11.491, 1.021, 5.621], [11.219, 7.351, 1.003], [1.497, 11.385, 0.465], [9.212, 3.041, 4.142], [8.599, 10.118, 0.872], [11.729, 12.217, 0.473], [4.176, 12.272, 12.2], [0.488, 0.929, 3.671], [13.379, 5.985, 4.182], [2.206, 9.1, 11.691], [7.866, 6.283, 9.76], [7.885, 6.537, 5.928], [11.838, 3.247, 1.912], [4.547, 7.167, 7.962], [7.579, 11.66, 1.682], [3.76, 6.294, 11.427], [6.669, 3.311, 11.512], [5.881, 4.292, 4.03], [0.806, 12.327, 10.844], [0.802, 12.4, 6.512], [7.457, 7.19, 12.985], [10.104, 11.598, 4.966], [1.388, 8.788, 6.095], [3.089, 3.724, 9.104], [6.749, 1.489, 1.938], [6.208, 9.421, 10.443], [3.374, 0.68, 1.287], [13.009, 9.637, 2.648], [0.397, 4.664, 11.536], [3.604, 10.967, 4.622], [4.686, 9.585, 0.517], [11.932, 8.411, 5.844], [4.332, 7.377, 4.305], [1.512, 7.548, 1.245], [0.26, 1.483, 9.884], [4.738, 5.544, 0.99], [8.294, 4.548, 1.085], [10.204, 4.008, 7.594], [6.42, 9.551, 6.159], [13.724, 11.312, 3.555], [11.371, 1.415, 12.979]]}}, "structure_relaxed_by_dft": {"cubic_cell_side_angstrom": 13.887, "positions_angstrom": {"Ge": [[6.386, 6.519, 4.293], [1.419, 10.851, 5.093], [2.551, 1.575, 3.122], [1.709, 3.206, 10.744], [13.88, 2.953, 3.407], [0.437, 9.414, 0.85], [12.536, 7.799, 7.765], [6.93, 6.372, 1.004], [2.092, 11.251, 12.207], [7.624, 3.394, 2.649]], "In": [[3.817, 9.135, 6.431], [6.826, 9.86, 12.9], [12.182, 12.373, 6.519], [5.088, 9.458, 3.014], [9.605, 0.206, 4.526], [4.63, 2.402, 10.559], [5.711, 0.394, 3.695], [3.506, 7.557, 13.666], [7.144, 0.807, 8.119], [8.317, 3.867, 9.416], [10.074, 11.078, 9.355], [8.212, 4.016, 6.021], [12.851, 5.168, 9.574], [5.389, 11.952, 10.128], [0.98, 11.174, 8.788], [8.201, 11.135, 6.489], [7.023, 7.981, 8.008], [6.205, 5.811, 11.557], [10.886, 1.619, 8.058], [3.88, 8.459, 10.013]], "S": [[4.889, 0.334, 9.088], [3.433, 10.656, 8.582], [13.149, 7.513, 12.266], [9.686, 10.605, 11.757], [9.532, 13.588, 1.94], [6.994, 12.389, 12.331], [2.863, 2.194, 12.309], [0.409, 6.51, 7.92], [13.684, 4.071, 5.344], [4.48, 12.914, 1.996], [7.766, 12.235, 8.708], [9.327, 9.236, 7.835], [6.915, 11.262, 3.479], [12.71, 9.228, 13.072], [10.813, 4.073, 11.236], [13.207, 13.711, 0.164], [11.604, 13.036, 8.869], [11.129, 6.948, 9.214], [10.384, 5.713, 12.215], [9.052, 12.492, 12.271], [12.929, 3.037, 0.261], [7.42, 7.758, 2.72], [1.887, 3.596, 2.403], [11.653, 6.461, 4.65], [7.344, 13.791, 5.627], [13.183, 2.728, 8.564], [6.495, 3.228, 7.613], [11.935, 6.115, 13.811], [3.889, 1.557, 4.856], [9.023, 1.429, 9.738], [10.929, 12.156, 1.931], [12.649, 10.026, 8.27], [11.665, 0.931, 5.711], [11.139, 7.397, 1.083], [1.531, 11.329, 0.528], [9.314, 2.905, 4.054], [8.824, 10.312, 1.062], [11.863, 12.247, 0.037], [3.972, 12.362, 12.191], [0.522, 0.826, 3.757], [13.629, 5.896, 4.421], [2.134, 9.073, 11.724], [7.876, 6.345, 9.776], [7.932, 6.531, 5.891], [12.074, 3.355, 2.132], [4.541, 7.198, 7.937], [7.551, 11.699, 1.593], [3.817, 6.326, 11.47], [6.742, 3.378, 11.547], [6.008, 4.321, 3.945], [0.492, 12.187, 10.984], [0.866, 12.539, 6.586], [7.659, 7.403, 13.054], [10.243, 11.589, 5.074], [1.329, 8.858, 5.957], [3.078, 3.723, 9.096], [6.857, 1.559, 1.781], [6.17, 9.483, 10.431], [3.294, 0.502, 1.273], [13.078, 9.643, 2.753], [0.455, 4.835, 11.552], [3.59, 11.109, 4.59], [4.756, 9.663, 0.523], [11.752, 8.213, 5.648], [4.321, 7.381, 4.271], [1.519, 7.543, 1.272], [0.166, 1.639, 10.049], [4.921, 5.611, 0.834], [8.472, 4.743, 1.106], [10.177, 4.053, 7.568], [6.352, 9.572, 6.032], [13.731, 11.399, 3.565], [12.047, 1.448, 13.329]]}}, "run_times": ["melt and quench on a learned NEP in LAMMPS, and an anneal on PET-MAD-S 1.6, 6 runs (97 to 103 atoms): 831 to 1,200 s each on 4 vCPUs (AMD EPYC, Intel Xeon).", "r²SCAN+rVV10 relaxation in VASP, 6 runs (97 to 103 atoms): 806 to 2,876 s each on 16 vCPUs (AMD EPYC, Intel Xeon).", "a step, with no result, 4 runs: 72 to 5,612 s each on 16 vCPUs (AMD EPYC, Intel Xeon).", "r²SCAN+rVV10 elastic constants in VASP, 6 runs (97 to 103 atoms): 689 to 1,601 s each on 16 vCPUs (AMD EPYC, Intel Xeon).", "HSE06 levels in VASP, 4 runs (97 to 103 atoms): 122 to 1,527 s each on 16 vCPUs (AMD EPYC, Intel Xeon).", "r²SCAN optical spectrum in VASP, 4 runs (97 to 103 atoms): 844 to 901 s each on 16 vCPUs (AMD EPYC)."]}